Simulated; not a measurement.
{"formula": "Mg6CoSn2", "space_group": "P-62m", "property": "relaxed structure and formation energy", "method": {"name": "r²SCAN", "program": "dft", "known_error": "On magnetic metals in our tests, it missed measured formation enthalpies by 0.08 eV per atom and volumes by 2% on average. Its competing phases and elements may have used any of our builds. Put on one zero, their energies agreed within 0.13 meV per atom in nine of ten, but about one magnetic run in fifty ended in another state."}, "notes": ["A learned potential took the relaxation's first steps, and DFT finished it. No distortion of lower symmetry was looked for, except any that an order of spins or orbitals brings, so the crystal may be unstable against one.", "The values with spin–orbit coupling rest on a further run, with no atom moved and the spins started along c. All the others leave it out.", "The hull is built from a list of measured and predicted phases of these elements, in the same method. Most of those were relaxed by a learned potential and then loosely by DFT, which in a few left the potential's cell as it was.", "In our tests the cohesive energies of 22 transition metals missed by 0.4 eV per atom on average, and a compound carries its elements' errors in proportion.", "The states at the Fermi level are averaged over about 0.1 eV.", "A label such as Mg1 counts that element's sites, in the structure's order.", "The formation energy is relative to hcp Mg, ferromagnetic fcc Co (lower in r²SCAN than its usual form) and grey Sn.", "Our list of phases has no other structure of this formula, so none was compared.", "r²SCAN puts the magnetic metals Cr, Fe and Co too low in energy beside many of their compounds, so one that has been made can seem unstable, most of all where that element is among its competing phases. In our tests, the formation energies of CoSb, Co₂P, Zr₂Co, HfCo₂, FeGe, FeSi and Cr₃Si lay about 0.1 to 0.2 eV per atom above measured ones, but those of Pt's alloys with Cr or Fe (CrPt₃, FePt, FePt₃ and Fe₃Pt) lay about as far below. r²SCAN puts grey tin, the reference for Sn, about 0.1 eV per atom too far below white tin, the metal (against the real difference in Mehl et al., arXiv:2010.07168). So a metal's formation energy can be about 0.1 eV too high for each Sn atom, as our fit to measured intermetallics also finds, with a wide scatter. That changes its energy above the hull only where elemental Sn is a competing phase.", "r²SCAN can give a metal moments that are too large, or that the real one lacks, and can choose the wrong order."], "structure": {"cell": {"a": 8.011, "c": 3.375}, "sites": [["Mg", "3f", 0.3557, 0, 0], ["Mg", "3g", 0.7493, 0, 0.5], ["Co", "1a", 0, 0, 0], ["Sn", "2d", "1/3", "2/3", 0.5]], "relaxed_in": "r²SCAN", "before_relaxation": {"source": "a calculated one from the Alexandria database", "space_group": "P-62m", "cell": {"a": 7.993, "c": 3.431}, "sites": [["Mg", "3f", 0.3581, 0, 0], ["Mg", "3g", 0.7534, 0, 0.5], ["Co", "1a", 0, 0, 0], ["Sn", "2d", "1/3", "2/3", 0.5]]}}, "values": {"formation_energy_eV_per_atom": -0.048, "energy_above_hull_meV_per_atom": 125, "cohesive_energy_eV_per_atom": 2.44, "band_gap_eV": 0.0, "states_at_fermi_level_per_eV_per_atom": 0.47, "unenhanced_sommerfeld_coefficient_mJ_per_K2_per_mol_of_atoms": 1.1, "density_g_per_cm3": 3.91, "volume_Å3_per_atom": 20.85, "magnetic_order": "antiferromagnetic", "kind_of_order_is_decided_in_this_method": true, "net_moment_μB_per_formula_unit": 0.0, "formation_energy_with_spin_orbit_eV_per_atom": -0.049, "band_gap_with_spin_orbit_eV": 0.0, "states_at_fermi_level_with_spin_orbit_per_eV_per_atom": 0.46, "dimensions_of_bonding": 3, "is_polar": false, "nearest_neighbours_Å": {"Mg–Co": 2.62, "Mg–Sn": 3.06}, "neighbours": {"Mg1": "1 Co at 2.85 Å, 8 Mg (4 at 3.05, 2 at 3.38 and 2 at 3.58 Å) and 4 Sn at 3.09 Å", "Mg2": "2 Co at 2.62 Å (80° apart), 10 Mg at 3.05 to 3.58 Å and 2 Sn at 3.06 Å", "Co": "9 Mg (6 at 2.62 and 3 at 2.85 Å)", "Sn": "9 Mg (3 at 3.06 and 6 at 3.09 Å) and 2 Sn at 3.38 Å"}, "shortest_distances_of_other_pairs_Å": {"Co–Co": 3.38}, "lowest_mixture_of_other_formulas": [{"formula": "Mg2Sn", "space_group": "Fm-3m", "share_of_atoms": 0.667, "formation_energy_eV_per_atom": -0.26, "structure_is_from": "the Materials Project"}, {"formula": "Mg", "share_of_atoms": 0.222}, {"formula": "Co", "share_of_atoms": 0.111}], "energy_above_that_mixture_meV_per_atom": 125}, "run_times": {"relaxation_and_ground_state": ["The learned potential PET-OMat, first guess at the structure, which DFT may not use (9 atoms): 10 s on 4 vCPUs (AMD EPYC).", "r²SCAN single point, 7 runs (9 atoms): from 10 s (275 k-points, light settings) to 37 s (576 k-points, spin-polarised, light settings) on 4 vCPUs (AMD EPYC), summing to 2.7 min.", "r²SCAN single point, 7 runs (spin-polarised): from 12 s (18 atoms, 150 k-points, light settings) to 97 s (36 atoms, 144 k-points, light settings) on 16 vCPUs (AMD EPYC), summing to 3.7 min.", "r²SCAN relaxation, 3 runs (spin-polarised): from 20 s (9 atoms, 275 k-points, 5 steps) to 37 s (18 atoms, 392 k-points, 4 steps) on 16 vCPUs (AMD EPYC), summing to 78 s.", "r²SCAN single point with band energies (18 atoms, 392 k-points, bands at 68 k-points, spin-polarised): 51 s on 16 vCPUs (AMD EPYC).", "r²SCAN single point with density of states (18 atoms, 80 k-points, 640-point k-mesh for the density of states, spin-polarised): 25 s on 16 vCPUs (AMD EPYC).", "r²SCAN+SOC single point with density of states (18 atoms, 80 k-points, 640-point k-mesh for the density of states): 57 s on 16 vCPUs (AMD EPYC).", "Together these used 2.1 vCPU-hours."]}}